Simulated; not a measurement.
{"formula": "PbMoO4", "space_group": "I4_1/a", "property": "the optical frequencies, with the atoms that move in each", "method": {"name": "lattice dynamics at Γ, starting from the crystal as relaxed in RPBE", "program": "our DFT code", "run_in": "RPBE", "as_run": ["Our DFT code calculated the vibrations at Γ by perturbation theory in RPBE, for the relaxed crystal."], "in_general": "The harmonic frequencies at the zone centre of the primitive cell are calculated in the ground state's own method and magnetic order, for a metal or an insulator. They leave out the longitudinal shift, anharmonicity and the rest of the zone, so they can't show that a crystal is stable. Against 15 or more crystals' measurements, r²SCAN's and HSE06's highest frequency was typically 2 or 3% off, more if soft. Our DFT code gives the force constants, or VASP the forces on displaced atoms, from which our own scripts take them. The scripts impose the crystal's symmetry and the acoustic sum rule, and find the modes."}, "notes": ["Our DFT code calculated the vibrations at Γ by perturbation theory in RPBE, for the relaxed crystal."], "caution": "Some of these results are doubtful; see the notes after them.", "values": {"lowest_optical_vibration_at_Γ_in_cm⁻¹": 14, "highest_vibration_at_Γ_without_the_longitudinal_shift_in_cm⁻¹": 848}, "structure": {"origin_choice": 2, "cell": {"a": 5.58, "c": 12.624}, "sites": [["Pb", "4a", 0, 0.25, 0.125], ["Mo", "4b", 0, 0.25, 0.625], ["O", "16f", 0.1297, 0.0153, 0.7031]], "relaxed_in": "RPBE", "starting_structure": "a measured one from the Crystallography Open Database"}, "notes_on_the_results": {"notes": ["Optical vibrations at Γ in cm⁻¹, each with the element that has the largest share of its kinetic energy: 14 (43% Pb), 29 (×2, 91% Pb), 35 (81% Pb), 39 (×2, 36% Pb), 79 (58% Mo), 96 (×2, 48% Mo), 105 (×2, 90% O), 154 (100% O), 166 (×2, 84% O), 208 (100% O), 260 (84% O), 290 (×2, 81% O), 295 (98% O), 299 (100% O), 338 (96% O), 340 (×2, 90% O), 350 (97% O), 356 (100% O), 726 (×2, 76% O), 735 (79% O), 735 (×2, 76% O), 758 (75% O), 845 (100% O), 848 (100% O). In a polar crystal these are the transverse frequencies.", "The lowest frequency is too near zero to tell whether the crystal would distort, since for such a vibration a real one under 20 cm⁻¹ can't be told from an imaginary one.", "Each element's frequency in cm⁻¹, if one of its atoms moved in every primitive cell, all in step, with the other atoms held, as a root mean square over sites and directions: Pb 48, Mo 380 and O 456. The root mean square of all the frequencies at Γ, with the three acoustic ones as zero, is 404 cm⁻¹."], "on_the_method": {"caveats": ["The lowest frequency is too near zero to tell whether the crystal would distort, since for such a vibration a real one under 20 cm⁻¹ can't be told from an imaginary one."]}}, "run_times": {"this_calculation": ["Our DFT code, RPBE DFPT Γ-point phonons with their ground state (12 atoms, 4×4×4 k-mesh): 99 s on 16 vCPUs (Intel Xeon)."]}}